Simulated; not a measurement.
{"material": "amorphous Ta₅₄Si₁₈Hf₁₇Al₁₁ oxide", "family": "optical oxide films and glasses", "design": {"base": "Ta", "second": "Al", "second_percent": 11, "third": "Si", "third_percent": 18, "fourth": "Hf", "fourth_percent": 17}, "nominal_atomic_percent": {"Al": 3.42, "Hf": 5.29, "O": 68.9, "Si": 5.6, "Ta": 16.8}, "method": "One cell of this glass, which learned potentials quenched from the melt and DFT then relaxed. One cell's values scatter about the glass's. Springs kept the hot anions from pairing. So fast a quench leaves more disorder than a real glass has, and the composition may really crystallise or unmix. VASP then calculated the cells in r²SCAN+rVV10 at one k-point, without spin. A cell counts as relaxed if no force is over 0.15 eV/Å. A learned potential proposes how the ions follow a strain or a field, and directions in which it slides are pinned. That can leave one cell's modulus a fifth too high. The moduli are Voigt's averages, an upper bound. Neighbours are counted within 1.32 times the cation's usual distance to its three nearest anions, and their means are over the cations. The mean bond length averages each kind of bond's median. The formation energy is from the elements' crystals and molecules, whose runs had their own cutoff and k-meshes, with no correction. The electrons' responses are plain r²SCAN's. The spectrum is of independent electrons on a finer mesh, with the empty bands raised by HSE06's shift. Tauc's line is fitted where α is 30,000 to 200,000 per cm, and no gap is given where it ends well below the cells' lowest transitions. The index is at 633 nm, from ε∞ in a finite field, with that spectrum's dispersion.", "check_against_measurements": {"summary": "Against measurements on dense films and bulk glasses of oxides and oxynitrides, this method's mean error, and its root-mean-square error in a change, were: density 1% low and 5% (45 cases); Young's modulus 18% low and 21% (29 cases); index 1% high and 3% (34 cases); dielectric constant κ 3% low and 37% (76 cases); Tauc gap 13% low and 23% (31 cases, and 1 with no value). Over amorphous materials of all sorts, they were 1% high and 2% for 50 bond lengths, and 1% high and 13% for 53 coordination numbers. No formation energy or thermal conductivity was compared.", "properties": {"density": {"bar": "met", "least_change_taken_as_resolved": "12%"}, "Young's modulus": {"bar": "missed, with an error in a change of 21% (23% among films), against a bar of 11% and 64% for predicting no change", "least_change_taken_as_resolved": "26%"}, "refractive index": {"bar": "missed, with an error in a change of 4.1% among films, against a bar of 3.5% and 19% for predicting no change", "least_change_taken_as_resolved": "7%"}, "dielectric constant κ": {"bar": "missed, with an error in a change of 37% (45% among films), against a bar of 15% and 90% for predicting no change", "least_change_taken_as_resolved": "57%"}, "Tauc gap": {"bar": "missed, with an error in a change of 23%, against a bar of 9% and 39% for predicting no change", "least_change_taken_as_resolved": "26%"}, "mean bond length": {"bar": "missed, with an error in a change of 2.7% among films, against a bar of 2% and 22% for predicting no change", "least_change_taken_as_resolved": "4%"}, "mean coordination number": {"bar": "missed, with an error in a change of 13% (15% among films), against a bar of 10% and 69% for predicting no change", "least_change_taken_as_resolved": "17%"}}}, "atoms_in_the_cell": {"Al": 4, "Hf": 5, "O": 66, "Si": 5, "Ta": 16}, "density_g_per_cm3": 6.355, "youngs_modulus_gpa": 98.125, "mean_coordination": 5.267, "mean_bond_length_angstrom": 1.917, "formation_energy_ev_per_atom": -3.141, "bulk_modulus_gpa": 68.76, "shear_modulus_gpa": 38.872, "failures": [], "structure_from_the_learned_potential": {"cubic_cell_side_angstrom": 11.037, "positions_angstrom": {"Al": [[4.918, 0.752, 0.087], [4.699, 1.507, 4.565], [10.875, 10.463, 7.373], [3.412, 2.662, 7.801]], "Hf": [[6.589, 5.349, 2.11], [1.343, 5.19, 8.854], [9.078, 4.167, 7.489], [5.863, 5.194, 7.946], [0.563, 4.72, 1.411]], "O": [[9.534, 4.926, 1.759], [6.212, 3.567, 1.372], [9.5, 1.936, 3.59], [3.574, 1.782, 0.522], [6.412, 1.537, 10.748], [10.296, 4.689, 9.074], [5.092, 5.685, 9.726], [7.448, 6.103, 0.481], [1.866, 3.231, 2.083], [2.955, 3.943, 4.563], [7.16, 4.218, 6.708], [4.544, 10.964, 9.63], [4.74, 8.26, 9.331], [10.915, 2.548, 0.858], [1.77, 8.566, 2.527], [0.27, 4.865, 3.47], [1.604, 10.412, 7.324], [9.883, 9.125, 3.378], [9.556, 4.06, 5.311], [4.821, 5.893, 2.67], [6.126, 1.061, 3.307], [0.275, 0.176, 2.654], [8.155, 2.427, 8.181], [5.14, 3.114, 7.956], [6.047, 0.46, 7.422], [0.658, 8.501, 5.284], [4.373, 8.602, 3.156], [2.109, 10.504, 4.585], [8.065, 1.781, 1.789], [1.088, 0.393, 10.892], [4.017, 7.364, 0.608], [10.064, 8.867, 7.345], [5.054, 10.586, 1.351], [9.265, 6.358, 7.065], [4.203, 9.467, 7.001], [7.763, 5.096, 8.984], [3.485, 1.495, 6.402], [2.664, 6.474, 9.526], [9.629, 11.001, 0.416], [9.002, 7.455, 9.53], [2.463, 2.04, 9.139], [1.516, 4.074, 10.592], [4.676, 10.78, 4.786], [7.254, 9.452, 8.58], [4.489, 5.695, 6.508], [0.983, 2.325, 4.525], [8.188, 1.734, 5.603], [7.117, 9.356, 3.21], [6.608, 7.046, 7.561], [5.917, 2.568, 5.198], [9.885, 6.82, 4.704], [2.838, 6.673, 4.349], [10.624, 2.776, 7.118], [1.94, 6.059, 1.698], [10.67, 6.314, 10.991], [0.385, 7.112, 8.556], [10.402, 0.029, 8.905], [0.016, 8.991, 10.469], [8.011, 8.562, 5.825], [8.377, 3.457, 10.9], [10.519, 0.222, 5.854], [7.896, 6.584, 3.271], [1.189, 5.959, 6.561], [2.517, 4.157, 7.514], [3.406, 1.716, 3.481], [7.627, 4.108, 3.52]], "Si": [[10.603, 7.556, 9.907], [4.122, 6.932, 10.075], [2.257, 2.806, 3.589], [7.215, 2.577, 0.583], [10.809, 10.608, 10.363]], "Ta": [[8.405, 8.249, 4.055], [3.021, 10.695, 6.192], [6.712, 2.176, 7.089], [5.36, 9.838, 8.467], [10.036, 1.227, 1.761], [1.919, 2.136, 10.902], [3.332, 7.078, 2.382], [2.882, 5.419, 5.684], [5.386, 10.108, 3.081], [8.811, 5.271, 10.531], [8.13, 7.99, 7.778], [0.768, 9.568, 3.626], [10.864, 7.293, 6.472], [9.511, 5.159, 3.754], [10.403, 2.036, 5.454], [7.497, 2.24, 3.862]]}}, "structure_relaxed_by_dft": {"cubic_cell_side_angstrom": 10.999, "positions_angstrom": {"Al": [[4.896, 0.74, 0.043], [4.669, 1.493, 4.592], [10.849, 10.426, 7.341], [3.422, 2.635, 7.774]], "Hf": [[6.537, 5.35, 2.122], [1.346, 5.167, 8.812], [9.064, 4.152, 7.487], [5.858, 5.162, 7.927], [0.55, 4.716, 1.393]], "O": [[9.479, 4.94, 1.729], [6.169, 3.559, 1.39], [9.469, 1.963, 3.56], [3.588, 1.78, 0.534], [6.375, 1.554, 10.669], [10.276, 4.69, 9.063], [5.058, 5.622, 9.7], [7.378, 6.108, 0.48], [1.857, 3.192, 2.04], [2.961, 3.924, 4.501], [7.161, 4.191, 6.684], [4.501, 10.931, 9.542], [4.746, 8.215, 9.349], [10.85, 2.577, 0.822], [1.715, 8.524, 2.502], [0.261, 4.823, 3.444], [1.613, 10.37, 7.305], [9.826, 9.136, 3.373], [9.528, 4.047, 5.301], [4.798, 5.888, 2.755], [6.089, 1.05, 3.288], [0.284, 0.203, 2.641], [8.157, 2.404, 8.163], [5.144, 3.082, 7.938], [6.038, 0.423, 7.37], [0.646, 8.477, 5.274], [4.279, 8.629, 3.147], [2.127, 10.448, 4.574], [8.02, 1.785, 1.776], [1.065, 0.421, 10.868], [4.016, 7.301, 0.643], [10.025, 8.837, 7.348], [5.073, 10.534, 1.289], [9.225, 6.336, 7.044], [4.202, 9.356, 6.975], [7.733, 5.086, 8.954], [3.502, 1.493, 6.363], [2.65, 6.46, 9.497], [9.563, 10.969, 0.403], [8.972, 7.403, 9.511], [2.472, 2.034, 9.112], [1.532, 4.079, 10.554], [4.678, 10.729, 4.795], [7.264, 9.426, 8.6], [4.505, 5.647, 6.456], [0.986, 2.308, 4.492], [8.184, 1.716, 5.57], [7.054, 9.281, 3.195], [6.55, 7.041, 7.545], [5.91, 2.562, 5.177], [9.839, 6.806, 4.698], [2.79, 6.668, 4.365], [10.624, 2.771, 7.093], [1.936, 6.021, 1.718], [10.654, 6.313, 10.972], [0.397, 7.096, 8.519], [10.362, 0.072, 8.853], [0.015, 8.987, 10.415], [7.967, 8.552, 5.823], [8.323, 3.472, 10.853], [10.495, 0.199, 5.807], [7.876, 6.557, 3.247], [1.18, 5.905, 6.552], [2.534, 4.129, 7.48], [3.405, 1.671, 3.46], [7.599, 4.105, 3.509]], "Si": [[10.576, 7.543, 9.874], [4.109, 6.884, 10.07], [2.259, 2.769, 3.549], [7.167, 2.585, 0.566], [10.753, 10.602, 10.316]], "Ta": [[8.372, 8.223, 4.051], [3.054, 10.627, 6.182], [6.713, 2.147, 7.061], [5.358, 9.762, 8.439], [9.994, 1.244, 1.735], [1.93, 2.15, 10.885], [3.305, 7.068, 2.423], [2.878, 5.368, 5.668], [5.36, 10.099, 3.042], [8.773, 5.299, 10.526], [8.096, 7.963, 7.752], [0.756, 9.559, 3.614], [10.838, 7.266, 6.467], [9.466, 5.147, 3.743], [10.369, 2.027, 5.432], [7.466, 2.238, 3.826]]}}, "run_times": ["melt and quench on the learned potential PET-MAD-S 1.6 (with VASP's single points, to correct its pressure), 6 runs (96 to 103 atoms): 2,695 to 3,389 s each on 4 vCPUs (Intel Xeon).", "r²SCAN+rVV10 relaxation in VASP, 6 runs (96 to 103 atoms): 419 to 5,848 s each on 16 vCPUs (AMD EPYC, Intel Xeon).", "r²SCAN response to a field in VASP, 4 runs (96 to 103 atoms): 1,273 to 2,277 s each on 16 vCPUs (AMD EPYC, Intel Xeon).", "r²SCAN+rVV10 force constants in VASP, 4 runs (96 to 103 atoms): 698 to 986 s each on 16 vCPUs (AMD EPYC).", "r²SCAN+rVV10 elastic constants in VASP, 6 runs (96 to 103 atoms): 883 to 1,792 s each on 16 vCPUs (AMD EPYC, Intel Xeon).", "HSE06 levels in VASP, 4 runs (96 to 103 atoms): 218 to 324 s each on 16 vCPUs (AMD EPYC, Intel Xeon).", "r²SCAN optical spectrum in VASP, 4 runs (96 to 103 atoms): 579 to 1,007 s each on 16 vCPUs (AMD EPYC, Intel Xeon)."]}